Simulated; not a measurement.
{"material": "amorphous SiO₂/largely crystalline HfO₂ with an oxide layer of 50% Hg and 50% Sc", "family": "dipole layers between amorphous silica and largely crystalline hafnia", "design": {"dopant": "Sc", "codopant": "Hg", "share": 50}, "added_cations_1e14_per_cm2": {"Hg": 3.63, "Sc": 3.63}, "method": "Learned potentials made this structure. NEP89 quenched the two films, and PET-MAD relaxed them, and then, with every mass set to 25 u, melted the middle of the stack at 5000 K, held it at 3200 K for 4.5 ps, cooled it to 1400 K in 9 ps and then to 100 K, and relaxed it. r²SCAN at 500 eV (PAW, Γ point, dipole correction) then relaxed it for up to 12 steps, towards 0.12 eV/Å. Atoms tagged 0 stayed where the potentials put them, and those tagged 2 moved as one body. The undoped stacks' and crystalline oxides' values were calculated beforehand in the DFT code, with the same PAW files. A threshold shift is the vacuum step of a blank, which is the same stack with a layer of HfO₂, less this stack's.", "check_against_measurements": "This method missed its check: for six elements, differences between mean shifts were 0.32 V off, where 0.25 was allowed and predicting no change gives 0.44. That supports a large change's direction, and not its size. The other quantities are unchecked. No measured shift was compared for Hg. Measured with Sc alone, in other stacks: −0.05 V for a whole film of its oxide, with fixed charge taken out (Adachi et al., ECS Transactions 11(4), 157, 2007).", "limits": "There is no silicon channel, gate metal or fixed charge, and the layer was put at the interface by hand. The potentials have no explicit long-range electrostatics. PET-MAD's energies favour large dipoles more than r²SCAN's do, so it probably exaggerates differences between layers. The slab's free faces can set its gap. The melt's height is fixed by an assumed volume for each oxide, which the added thickness mostly repeats.", "note": "This is one small glass. Its step scatters from glass to glass by 0.6 to 1.2 V, depending on the layer, so only the mean of many is a prediction. A state's shares are as the DFT code divides it among the atoms, and another division would give other shares.", "zero_of_the_shifts": "The blank only adds HfO₂ to HfO₂, which should shift nothing, yet its vacuum step lies 0.26 ± 0.05 V from that of the stack with no layer, for an unknown cause. So the zero of these shifts is unsure by about that much, and those from the blank were mostly more negative than the measured ones.", "left_out_of_the_mean_because": "the gap was under 0.2 eV", "r2SCAN": {"vacuum_step_hafnia_less_silica_eV": -0.513, "slab_gap_eV": 0.026, "highest_filled_state_shares": {"Si": 0.01, "O": 0.67, "Hf": 0.03, "Sc": 0.01, "Hg": 0.29}, "lowest_empty_state_shares": {"Si": 0.01, "O": 0.73, "Hf": 0.03, "Sc": 0.0, "Hg": 0.23}, "threshold_shift_V": -0.108, "largest_force_left_eV_per_angstrom": 1.21, "dopants": {"Hg": {"effective_coordination_number": 2.58, "oxygen_bond_angstrom": 2.268, "share_of_its_oxygens_on_Si": 0.38, "share_of_its_oxygens_on_Hf": 0.75}, "Sc": {"effective_coordination_number": 5.32, "oxygen_bond_angstrom": 2.104, "share_of_its_oxygens_on_Si": 0.2, "share_of_its_oxygens_on_Hf": 0.95}}, "Si_O_Si_bridges": 43, "oxygens_on_one_Si": 10, "O_O_bonds": 0}, "structure_from_the_learned_potentials": {"cell_angstrom": [10.5, 10.5, 29.0], "elements": "Si O O Si Si O O O O Si O O O Si O Si O Si O O O O Si O Si Si Si Si O O Si O O O Si Si Si Si O O O O Si O O O Si O O O O O O O O Si O O O O O O O O O Si O Si O Si O Si O O O Hf O O Hf O Hf Hf Hf O O Hf Hf O Hf O O O Hf O Hf O O O O O Hf Hf O O Hf O Hf O O O O O O Hf Hf O O Hf O O O O O Hf O Hf O O O Hf O Hf O O O Hf Hf O O Hf O O O O O O O Sc O O Hg Sc Sc O O Hg O O Hg Sc Hg O", "tags": "011110101110101011011100011100110011010010000101001111111101111000100001212211212121211222211211112122212211112111122122121122222212211212112121111111111111111111", "positions_angstrom": [[6.169, 8.598, 8.533], [9.159, 9.452, 12.039], [9.628, 3.18, 9.651], [10.19, 9.902, 10.836], [6.273, 4.753, 11.477], [3.147, 6.063, 6.774], [2.648, 5.253, 11.482], [7.966, 6.501, 6.03], [5.308, 8.168, 9.788], [8.071, 8.219, 12.189], [7.632, 0.97, 17.75], [3.481, 0.656, 8.194], [6.455, 4.298, 13.006], [1.668, 5.991, 7.464], [6.467, 8.666, 12.114], [1.436, 3.488, 6.165], [9.12, 9.156, 16.533], [2.829, 2.14, 13.544], [7.749, 8.847, 8.724], [3.646, 3.601, 13.724], [4.962, 1.253, 10.21], [1.389, 7.457, 11.443], [9.06, 3.06, 6.51], [9.16, 4.525, 7.155], [2.323, 1.757, 8.381], [9.405, 4.267, 10.835], [2.789, 9.841, 14.734], [1.517, 6.116, 10.551], [2.502, 4.258, 5.152], [5.231, 5.897, 5.374], [8.876, 7.901, 9.398], [7.775, 4.651, 10.783], [0.892, 1.212, 8.903], [1.892, 6.64, 8.944], [5.258, 7.846, 11.358], [1.385, 5.76, 15.428], [6.396, 6.218, 6.518], [2.168, 8.757, 11.987], [6.425, 4.864, 7.455], [9.197, 1.808, 7.544], [9.068, 1.15, 19.872], [5.918, 7.503, 7.374], [6.14, 3.351, 6.878], [2.119, 2.193, 6.829], [5.834, 2.175, 7.948], [2.989, 2.84, 9.428], [3.899, 4.96, 5.801], [1.979, 9.024, 13.569], [10.445, 3.09, 5.57], [4.702, 3.563, 6.129], [1.676, 5.431, 13.855], [3.073, 2.077, 11.912], [0.054, 5.416, 10.473], [10.411, 6.402, 15.508], [5.626, 6.258, 11.405], [4.033, 2.538, 10.673], [5.103, 3.753, 10.868], [9.391, 0.675, 10.184], [7.493, 2.953, 5.996], [4.308, 5.904, 13.8], [8.327, 7.347, 10.824], [1.261, 9.989, 11.32], [9.848, 3.67, 12.251], [9.209, 6.753, 8.362], [0.376, 6.528, 6.543], [5.028, 0.92, 8.612], [10.193, 8.78, 9.657], [9.854, 1.72, 9.026], [5.696, 10.062, 8.112], [9.309, 6.097, 6.913], [1.32, 4.409, 7.525], [3.075, 5.137, 13.114], [7.382, 10.265, 22.03], [5.792, 2.436, 15.657], [2.128, 2.53, 23.796], [5.632, 3.901, 22.321], [5.682, 8.817, 20.195], [1.77, 4.438, 16.303], [3.884, 6.484, 23.424], [7.413, 6.196, 18.252], [2.132, 3.9, 22.323], [5.552, 4.342, 14.796], [9.131, 9.151, 22.323], [3.665, 8.887, 17.977], [5.634, 5.339, 23.847], [7.231, 2.155, 19.634], [0.463, 7.45, 19.729], [7.38, 7.739, 21.839], [0.384, 6.486, 23.424], [0.379, 7.738, 21.839], [9.132, 7.781, 23.797], [2.194, 8.971, 20.188], [1.056, 2.452, 16.434], [5.633, 0.089, 23.846], [4.275, 7.472, 16.464], [2.186, 6.435, 19.975], [0.329, 6.121, 18.228], [7.34, 3.603, 18.177], [2.129, 7.779, 23.799], [5.348, 5.679, 16.291], [2.131, 9.15, 22.325], [7.383, 6.486, 23.423], [3.876, 7.738, 21.84], [2.142, 1.097, 19.871], [0.382, 1.237, 23.421], [0.382, 10.264, 22.033], [0.329, 2.248, 19.747], [9.145, 6.458, 20.141], [2.813, 1.507, 17.43], [3.936, 3.846, 18.283], [0.378, 2.488, 21.837], [5.586, 6.327, 20.054], [7.541, 4.422, 15.419], [7.321, 7.493, 19.79], [3.904, 7.719, 19.74], [9.132, 0.089, 23.847], [3.875, 2.488, 21.837], [5.628, 5.032, 18.521], [0.383, 5.015, 22.034], [2.132, 0.088, 23.847], [0.439, 3.512, 18.208], [5.629, 2.531, 23.792], [2.087, 3.655, 20.206], [2.153, 10.266, 18.281], [2.134, 5.338, 23.848], [3.882, 1.237, 23.422], [9.129, 2.531, 23.792], [3.882, 5.014, 22.033], [5.629, 7.78, 23.795], [9.132, 3.902, 22.321], [9.181, 3.674, 20.209], [7.382, 1.237, 23.42], [3.881, 10.264, 22.033], [8.864, 8.967, 19.823], [3.966, 6.38, 18.183], [5.631, 9.152, 22.322], [3.812, 2.35, 19.592], [7.377, 2.49, 21.836], [5.686, 3.662, 20.193], [9.178, 10.236, 18.236], [9.133, 5.339, 23.847], [9.647, 2.474, 15.953], [7.383, 5.016, 22.031], [4.123, 9.044, 15.145], [1.494, 2.309, 14.406], [1.726, 9.898, 15.978], [3.779, 8.447, 11.772], [2.1, 4.945, 18.541], [5.458, 1.243, 19.408], [0.568, 8.856, 18.216], [7.355, 8.027, 15.254], [0.341, 8.222, 16.271], [7.742, 2.624, 16.43], [8.296, 7.407, 13.552], [3.433, 0.736, 14.118], [6.908, 1.002, 13.182], [0.324, 0.917, 17.973], [2.315, 7.013, 15.983], [8.938, 4.212, 13.946], [9.145, 5.048, 18.697], [5.576, 0.308, 16.34], [6.104, 8.625, 16.77]]}, "structure_after_r2SCAN": {"cell_angstrom": [10.5, 10.5, 29.0], "elements": "Si O O Si Si O O O O Si O O O Si O Si O Si O O O O Si O Si Si Si Si O O Si O O O Si Si Si Si O O O O Si O O O Si O O O O O O O O Si O O O O O O O O O Si O Si O Si O Si O O O Hf O O Hf O Hf Hf Hf O O Hf Hf O Hf O O O Hf O Hf O O O O O Hf Hf O O Hf O Hf O O O O O O Hf Hf O O Hf O O O O O Hf O Hf O O O Hf O Hf O O O Hf Hf O O Hf O O O O O O O Sc O O Hg Sc Sc O O Hg O O Hg Sc Hg O", "tags": "011110101110101011011100011100110011010010000101001111111101111000100001212211212121211222211211112122212211112111122122121122222212211212112121111111111111111111", "positions_angstrom": [[6.169, 8.598, 8.533], [9.207, 9.452, 12.035], [9.69, 3.183, 9.668], [10.206, 9.915, 10.787], [6.287, 4.817, 11.348], [3.147, 6.063, 6.774], [2.684, 5.364, 11.365], [7.966, 6.501, 6.03], [5.278, 8.19, 9.768], [8.047, 8.263, 12.127], [7.64, 1.429, 17.548], [3.481, 0.656, 8.194], [6.479, 4.32, 12.869], [1.668, 5.991, 7.464], [6.477, 8.77, 12.058], [1.436, 3.488, 6.165], [9.138, 9.591, 16.226], [2.853, 2.397, 13.43], [7.749, 8.847, 8.724], [3.644, 3.855, 13.622], [4.956, 1.316, 10.2], [1.368, 7.532, 11.438], [9.06, 3.06, 6.51], [9.16, 4.525, 7.155], [2.323, 1.757, 8.381], [9.38, 4.323, 10.766], [2.836, 10.138, 14.575], [1.502, 6.197, 10.518], [2.502, 4.258, 5.152], [5.231, 5.897, 5.374], [8.88, 7.912, 9.373], [7.768, 4.702, 10.622], [0.892, 1.212, 8.903], [1.892, 6.64, 8.944], [5.264, 7.913, 11.343], [1.389, 6.145, 15.223], [6.396, 6.218, 6.518], [2.172, 8.845, 11.926], [6.425, 4.864, 7.455], [9.197, 1.808, 7.544], [9.114, 1.542, 19.641], [5.918, 7.503, 7.374], [6.14, 3.351, 6.878], [2.119, 2.193, 6.829], [5.834, 2.175, 7.948], [2.997, 2.89, 9.35], [3.899, 4.96, 5.801], [1.966, 9.276, 13.486], [10.445, 3.09, 5.57], [4.702, 3.563, 6.129], [1.71, 5.745, 13.683], [3.056, 2.293, 11.819], [0.045, 5.47, 10.502], [10.419, 6.805, 15.243], [5.69, 6.339, 11.365], [4.057, 2.637, 10.579], [5.1, 3.88, 10.692], [9.365, 0.687, 10.188], [7.493, 2.953, 5.996], [4.35, 6.144, 13.606], [8.346, 7.364, 10.805], [1.28, 10.058, 11.215], [9.671, 3.779, 12.266], [9.209, 6.753, 8.362], [0.376, 6.528, 6.543], [5.028, 0.92, 8.612], [10.195, 8.798, 9.618], [9.854, 1.72, 9.026], [5.696, 10.062, 8.112], [9.309, 6.097, 6.913], [1.32, 4.409, 7.525], [3.102, 5.355, 12.972], [7.332, 10.755, 21.782], [5.843, 2.734, 15.436], [2.079, 3.019, 23.548], [5.583, 4.391, 22.073], [5.629, 9.247, 19.896], [1.728, 4.828, 16.116], [3.834, 6.974, 23.176], [7.396, 6.662, 17.973], [2.082, 4.389, 22.075], [5.551, 4.64, 14.614], [9.082, 9.641, 22.075], [3.644, 9.296, 17.759], [5.585, 5.829, 23.599], [7.368, 2.65, 19.439], [0.402, 7.883, 19.493], [7.331, 8.229, 21.591], [0.334, 6.976, 23.176], [0.329, 8.228, 21.591], [9.082, 8.27, 23.548], [2.148, 9.41, 19.917], [0.992, 2.873, 16.253], [5.584, 0.579, 23.598], [4.268, 7.83, 16.27], [2.121, 6.866, 19.745], [0.296, 6.589, 17.958], [7.355, 4.056, 17.933], [2.079, 8.269, 23.55], [5.29, 6.046, 16.106], [2.081, 9.64, 22.077], [7.334, 6.976, 23.175], [3.827, 8.228, 21.592], [2.027, 1.482, 19.722], [0.332, 1.726, 23.173], [0.332, 10.754, 21.785], [0.301, 2.682, 19.526], [9.116, 6.867, 19.901], [2.827, 2.024, 17.496], [3.93, 4.3, 18.019], [0.328, 2.978, 21.589], [5.586, 6.765, 19.852], [7.476, 4.916, 15.31], [7.353, 7.906, 19.557], [3.822, 8.137, 19.514], [9.082, 0.579, 23.599], [3.826, 2.978, 21.589], [5.618, 5.467, 18.243], [0.334, 5.505, 21.786], [2.083, 0.578, 23.599], [0.302, 3.956, 17.978], [5.58, 3.021, 23.544], [2.056, 4.089, 19.908], [2.126, 10.643, 18.113], [2.085, 5.828, 23.6], [3.833, 1.727, 23.174], [9.08, 3.021, 23.544], [3.833, 5.504, 21.785], [5.58, 8.27, 23.547], [9.083, 4.392, 22.073], [9.069, 4.081, 19.951], [7.333, 1.727, 23.172], [3.832, 10.754, 21.785], [8.797, 9.393, 19.487], [3.935, 6.795, 17.999], [5.582, 9.642, 22.074], [3.663, 2.793, 19.294], [7.328, 2.98, 21.588], [5.677, 4.19, 19.922], [9.186, 10.677, 17.953], [9.084, 5.829, 23.599], [9.637, 2.927, 15.648], [7.333, 5.506, 21.783], [4.171, 9.316, 14.894], [1.506, 2.557, 14.274], [1.811, 10.277, 15.842], [3.769, 8.49, 11.75], [2.076, 5.421, 18.288], [5.49, 1.837, 19.428], [0.511, 9.307, 17.985], [7.375, 8.201, 15.131], [0.356, 8.642, 16.035], [7.738, 3.061, 16.209], [8.228, 7.38, 13.468], [3.501, 1.031, 14.02], [9.06, 1.715, 13.431], [0.329, 1.36, 17.665], [2.324, 7.378, 15.785], [8.999, 4.985, 13.858], [9.12, 5.466, 18.426], [5.784, 0.596, 15.891], [6.133, 9.024, 16.535]]}, "run_times": ["melt and quench of 2 cells with the learned potential PET-MAD, 64 runs (162 atoms): 2,800 to 8,957 s each on 4 vCPUs (AMD EPYC, Intel Xeon).", "r²SCAN relaxation, 122 runs (162 atoms): 133 to 1,452 s each on 16 vCPUs (AMD EPYC, Intel Xeon).", "HSE06 single point, 2 runs (162 atoms): 422 to 810 s each on 16 vCPUs (AMD EPYC, Intel Xeon)."]}